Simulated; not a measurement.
{"formula": "RaCa6O(PO4)4", "space_group": "R-3m", "property": "relaxed structure and formation energy", "method": {"name": "r²SCAN", "program": "dft", "known_error": "On oxides and halides in our tests, it missed measured formation enthalpies by 0.07 eV per atom and volumes by 1% on average."}, "notes": ["A learned potential took the relaxation's first steps, and DFT finished it. No distortion of lower symmetry was looked for, except any that an order of spins or orbitals brings, so the crystal may be unstable against one.", "The values with spin–orbit coupling rest on a further run, with no atom moved. All the others leave it out.", "The hull is built from a list of measured and predicted phases of these elements, in the same method. Most of those were relaxed by a learned potential and then loosely by DFT, which in a few left the potential's cell as it was.", "A label such as P1 counts that element's sites, in the structure's order.", "The formation energy is relative to bcc Ra, fcc Ca, black P (measured enthalpies usually start from red P or else from white P, which lies higher) and O₂ molecules.", "Our list of phases has no other structure of this formula, so none was compared.", "Nearly all the compounds of Ra from which the hull is built are copies of like elements' compounds, so a missing competing phase is likelier than usual.", "Radium has no stable isotope, so this crystal is radioactive.", "The gap in r²SCAN is typically 20 to 30% too narrow, by our tests."], "values": {"formation_energy_eV_per_atom": -3.16, "energy_above_hull_meV_per_atom": 0, "cohesive_energy_eV_per_atom": 5.87, "band_gap_eV": 4.98, "gap_is_direct": true, "least_direct_gap_eV": 4.98, "density_g_per_cm3": 3.9, "volume_Å3_per_atom": 13.13, "magnetic_order": "none", "formation_energy_with_spin_orbit_eV_per_atom": -3.16, "band_gap_with_spin_orbit_eV": 4.98, "least_direct_gap_with_spin_orbit_eV": 4.98, "dimensions_of_bonding": 3, "is_polar": false, "nearest_neighbours_Å": {"P–O": 1.53, "Ca–O": 2.36, "Ra–O": 2.84}, "neighbours": {"Ra": "12 O (6 at 2.84 and 6 at 3.25 Å)", "Ca": "8 O (7 at 2.36 to 2.52 and 1 at 2.97 Å)", "P1 and P2": "4 O at 1.53 to 1.56 Å", "O1": "6 Ca at 2.49 Å", "O2 and O3": "1 P at 1.54 to 1.56 Å and 3 Ca at 2.36 to 2.40 Å", "O4": "1 P at 1.54 Å, 2 Ca at 2.52 Å and 1 Ra at 2.84 Å", "O5": "1 P at 1.53 Å, 3 Ca (2 at 2.39 and 1 at 2.97 Å) and 1 Ra at 3.25 Å"}, "shortest_distances_of_other_pairs_Å": {"Ca–P": 3.09, "Ca–Ca": 3.32, "Ra–P": 3.37}, "lowest_mixture_of_other_formulas": [{"formula": "Ca3(PO4)2", "space_group": "R3", "share_of_atoms": 0.774, "formation_energy_eV_per_atom": -3.138, "structure_is_from": "the Materials Project"}, {"formula": "Ra3(PO4)2", "space_group": "R-3m", "share_of_atoms": 0.155, "formation_energy_eV_per_atom": -3.074, "structure_is_by_analogy": true}, {"formula": "CaO", "space_group": "Fm-3m", "share_of_atoms": 0.071, "formation_energy_eV_per_atom": -3.219, "structure_is_from": "the Materials Project"}], "energy_above_that_mixture_meV_per_atom": -26}, "structure": {"cell": {"a": 7.122, "c": 25.106}, "sites": [["Ra", "3a", 0, 0, 0], ["Ca", "18h", 0.1552, 0.8448, 0.4364], ["P", "6c", 0, 0, 0.1341], ["P", "6c", 0, 0, 0.3166], ["O", "3b", 0, 0, 0.5], ["O", "6c", 0, 0, 0.1957], ["O", "6c", 0, 0, 0.3787], ["O", "18h", 0.1166, 0.8834, 0.7054], ["O", "18h", 0.1185, 0.8815, 0.1156]], "relaxed_in": "r²SCAN", "before_relaxation": {"source": "a guess, made by putting other elements into another crystal's structure, with its cell estimated from like compounds, by learned potentials and a fit to DFT's volumes", "space_group": "R-3m", "cell": {"a": 7.109, "c": 25.147}, "sites": [["Ra", "3a", 0, 0, 0], ["Ca", "18h", 0.1547, 0.8453, 0.4367], ["P", "6c", 0, 0, 0.1348], ["P", "6c", 0, 0, 0.3166], ["O", "3b", 0, 0, 0.5], ["O", "6c", 0, 0, 0.1963], ["O", "6c", 0, 0, 0.3785], ["O", "18h", 0.1169, 0.8831, 0.7055], ["O", "18h", 0.1188, 0.8812, 0.1162]]}}, "notes_on_the_results": {"notes": ["Through its 12 O, Ra shares faces with 2 P, edges with 12 Ca, and corners with 6 Ca and 6 P. Through its 8 O, Ca shares faces with 4 Ca, edges with 2 Ra, 2 Ca and 2 P, and corners with 1 Ra, 1 Ca and 3 P. Through its 4 O, P1 shares a face with 1 Ra, edges with 3 Ca, and corners with 6 Ca. Through its 4 O, P2 shares edges with 3 Ca, and corners with 3 Ra and 3 Ca.", "The relaxed crystal is itself among the listed phases, one built by analogy with a form of BaCa₆P₄O₁₇.", "No moments survive from a start with parallel spins.", "The band gap is direct, at Γ. The valence bands are as high at the zone-boundary point k = (0, 0.5, 1), to within 0.01 eV. Here k is in the reciprocal axes of the conventional cell."]}, "run_times": {"relaxation_and_ground_state": ["The learned potential PET-MAD, first guess at the structure, which DFT may not use (28 atoms): 15 s on 4 vCPUs (AMD EPYC).", "r²SCAN single point, 2 runs (28 atoms, 25 k-points): 17 s and 51 s (spin-polarised) on 4 vCPUs (Intel Xeon).", "r²SCAN single point (28 atoms, 128 k-points): 14 s on 16 vCPUs (Intel Xeon).", "r²SCAN relaxation (28 atoms, 25 k-points, 6 steps): 34 s on 16 vCPUs (Intel Xeon).", "r²SCAN single point with band energies, 2 runs (28 atoms, 25 k-points): 10 s (bands at 19 k-points) and 14 s (bands at 39 k-points) on 16 vCPUs (Intel Xeon).", "r²SCAN+SOC single point with band energies (28 atoms, 25 k-points, bands at 10 k-points): 1.8 min on 16 vCPUs (Intel Xeon).", "Together these used 54 vCPU-minutes."]}}